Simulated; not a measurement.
{"formula": "HfO2", "crystal": "monoclinic HfO2", "space_group": "P2_1/c", "property": "how much a point defect lowers the lattice thermal conductivity", "of": {"defect": "N on O's site", "site": "4e (0.4295, 0.1655, 0.6568)", "charge": 4, "unpaired_electrons": 1, "guest's_distance_from_that_site_in_r²SCAN_Å": 1.05, "masses_amu": {"N": 14.0, "O": 16.0}, "1e20_per_cm3_as_percent_of_the_atoms": 0.11}, "series": ["Defects on O's site in monoclinic HfO2, at a charge of +4, as scatterers of heat", "N on O's site in monoclinic HfO2, at each charge, as a scatterer of heat", "N on O's site in different crystals, at a charge of +4, as a scatterer of heat"], "method": {"programs": "VASP 6.6.1 for the forces, phono3py 4.13 for three-phonon scattering and the Boltzmann equation, FourPhonon 1.3 for four-phonon scattering, and our own scripts for the sum over the three lowest branches, isotope scattering (by Tamura's formula), relaxations, force constants and T-matrix", "steps": ["The defect's spin and starting structure were taken from a separate search of ours in VASP, among several structures. ", "It was relaxed in r²SCAN in supercells of 72 and 144 sites, and from r²SCAN's structure in HSE06 and in PBEsol in 72, each at that method's own lattice constants, in a uniform background charge, with its spin held. Its distances and stretching constants are given for the large supercell in r²SCAN, and for the small one in the other two. ", "In each of those, force constants were calculated for the guest and its first neighbours, and for any far-moved or spin-bearing atoms and their neighbours, by moves of ±0.02 Å, with symmetry used for equivalent atoms. In r²SCAN's small supercell that was done for the nearest 24 atoms, out to about the second neighbours, and every method takes the outer ones' part from there. In r²SCAN's large supercell it was also done for 6 atoms at the ends of the bonds beyond those that the strain weakens most, and every method takes their part from there. HSE06 and PBEsol take the change from the small supercell to the large one from r²SCAN. Further out, to about 9 Å, the change in the force constants comes from the defect's strain and the pure crystal's third-order constants.", "Each phonon's rate of scattering is the T-matrix's, which holds to all orders for one defect in an endless crystal (after Mingo and others, 2010). It's averaged over the defect's orientations, multiplied by the concentration, and added to the phonon's other rates. A rate that is given for a frequency is a weighted mean over the phonons within about 12% of it, each scaled to it as the fourth power (or within about 20% and as the square, for the pure crystal's). So near a sharp resonance it can be far from the rate at that very frequency. Mass and bonds interfere, so their separate parts don't add up to the whole. A resonance here is a frequency at which one scattering channel's phase shift rises through an odd multiple of π/2, where that channel scatters as strongly as it can. It may be sharp or very broad, and is counted only if the shift goes on by at least 0.1π before it falls back. The shifts are found with the crystal's spectrum smoothed over about 0.2% of its highest frequency, so a resonance that needs a sharper feature of that spectrum, such as a flat band's edge, isn't counted. In 200 tests on coarser grids of frequencies and wavevectors, 96% gave the same result within 3%. In the others the lowest resonance moved by up to 60%, or was found on only one grid.", "The pure crystal was relaxed in each method, at 0 K and with no thermal expansion. HSE06's was relaxed in r²SCAN with the hybrid's change in the forces and stress added, as found in a supercell of 72 atoms.", "Its harmonic force constants come from moving each atom by ±0.02 Å, in r²SCAN in a supercell of 144 atoms. HSE06's and PBEsol's are those, plus the method's own difference from r²SCAN in 72 atoms. Each supercell has one k-point, away from Γ, and a cutoff of 420 eV. The dipoles' long-range part has VASP's Born charges in PBEsol, and the electronic permittivity in r²SCAN from our DFT code. It's multiplied by 1.03 in HSE06 and 0.92 in PBEsol, as fitted to their distant force constants.", "Its third- and fourth-order constants were fitted to the forces in small, randomly shaken supercells, in r²SCAN and in PBEsol. HSE06 has no fit of its own. It takes r²SCAN's, with the third order multiplied by 1.02, the ratio of the two methods' cubic forces in one shaken supercell.", "The conductivity is the lattice's alone, with three-phonon, four-phonon and natural isotope scattering, and is a mean over directions unless one is named. Relaxation times were summed over a mesh of 2,197 wavevectors, except in the three lowest branches, which our own script summed over 6,000 distinct ones that crowd towards Γ. There the three- and four-phonon rates are interpolated, with the three-phonon ones near Γ calculated on meshes two and four times as fine. For longer waves than were calculated, both are taken to fall as the square of the frequency. What the full solution of the Boltzmann equation adds to the relaxation times' result was taken from a mesh of 125 wavevectors, and the tunnelling between branches was added."], "known_error": "This method missed our pass mark against measurements at 300 K. For 11 impurities that give few free carriers, r²SCAN's added thermal resistivity is typically off by a factor of 1.6, either way, where the mark was 1.5. The worst three are off by 2.5 to 3, and the conductivity itself typically by 22%. Of 21 pairs of their samples that differ clearly, 15 are in the right order. A twelfth impurity gave no result. No oxide is in that check. It's much worse for dopants that give free carriers. For five in Si, 3C-SiC and GaN, the measured added resistivity is typically four times r²SCAN's, and can be far more, probably because the carriers' own scattering is left out. So these values aren't those of a crystal with that many free carriers. The change in the force constants is cut off beyond the nearest atoms, in every method alike. Against r²SCAN's own forces for a frozen sound wave, on ten dopants, that put the bonds' part of the scattering off by about 10% in the middle of the acoustic band, and by a typical factor of 1.5 (2.7 at worst) at the lowest frequencies tested, either way. Against published calculations of 12 defects, r²SCAN's added resistivity is within 40% for nine. For three shallow dopants it's about two to four times smaller than theirs, which we haven't explained."}, "structure": {"host": {"sites_in_r²SCAN": [["Hf", "4e", 0.2237, 0.0417, 0.2922], ["O", "4e", 0.0523, 0.7422, 0.5209], ["O", "4e", 0.4295, 0.1655, 0.6568]], "starting_structure": "a measured one from the Crystallography Open Database"}, "the_guest's_place_in_r²SCAN_as_fractions_of_the_cell": [0.514, 0.34, 0.606], "nearby_atoms_in_r²SCAN_in_Å_from_the_guest_with_x_along_a_and_y_in_the_plane_of_a_and_b": [["N", 0.0, 0.0, 0.0], ["O", -0.1, 0.15, -1.34], ["O", 0.19, 1.18, 0.68], ["Hf", -1.96, 0.66, 1.07], ["O", 2.39, -0.41, -0.65], ["Hf", 1.4, -2.01, 0.57], ["Hf", -1.34, -1.73, -1.66], ["O", 1.89, -0.54, 1.95], ["O", -2.67, -0.49, -0.56], ["O", -0.88, -0.1, 2.67], ["O", 0.47, -2.47, -1.3], ["Hf", 1.84, 1.12, -2.04], ["O", 0.63, 2.69, -1.46], ["O", -2.32, 2.07, -0.43], ["Hf", 0.84, 0.94, 3.18]]}, "notes": {"on all the methods": ["These values are for this defect alone, spread at random, with no clusters or precipitates. The higher concentrations may be far more than the crystal can dissolve.", "A charged defect comes with free carriers or with other defects that balance its charge, and their own scattering is left out, as is any heat that carriers conduct. For a shallow dopant, the free carriers can scatter more than the dopant does.", "The charge's pull on the ions is included only within the supercell. In 16 tests in r²SCAN, carrying it on to 11 Å by Coulomb's law typically raised the added resistivity by about 10% (from −4 to +21%), so it's probably a little low here, unless other charges screen that pull. The rates at the lowest frequencies typically rose by half, and at most nearly threefold, while some others fell. In 56 more tests it moved the lowest resonance by over 10% in about a tenth, and at most by a factor of two.", "Scattering by the defect's spin, or by its hopping between equivalent distortions, is left out.", "In r²SCAN the guest has moved 1.1 Å off the site of the O that it replaces, so it isn't a plain substitution, and is more like an interstitial beside a vacancy.", "Spin–orbit coupling is left out.", "In r²SCAN, the added resistivity at 1e20 per cm³ changes by 0.84% without the finest mesh of wavevectors, by relaxation times, and by 0.47% if the second neighbours' own force constants come from the strain alone.", "One of the pure crystal's shear moduli can be found from its long waves in two ways, which elasticity requires to agree. As speeds of sound, they differ by 9% in r²SCAN, probably from errors in the supercell's most distant force constants. ", "The fit of r²SCAN's third-order constants leaves 9.4% of the cubic forces unexplained, against 3 to 6% in most of our crystals, so the pure crystal's scattering is less sure.", "The pure crystal's own force constants and scattering rates were calculated once beforehand, in 731 core-hours, which the runs below leave out.", "VASP prints its BRMIX warning once in a charged cell's first, rough run, since that starts from neutral atoms' density. That one is harmless."]}, "run_times": ["r²SCAN relaxation in VASP, 2 runs (72 atoms): 1,262 to 1,553 s each on 16 vCPUs (AMD EPYC, Intel Xeon).", "r²SCAN force constants in VASP, 12 runs (72 atoms): 1,093 to 2,247 s each on 16 vCPUs (AMD EPYC, Intel Xeon).", "the change in the force constants, and the supercell's stability, 5 runs: 1 to 2 s each on 4 vCPUs (AMD EPYC, Intel Xeon).", "r²SCAN relaxation in VASP, 3 runs (144 atoms): 1,042 to 2,286 s each on 32 vCPUs (AMD EPYC, Intel Xeon).", "r²SCAN force constants in VASP, 22 runs (144 atoms): 1,771 to 5,667 s each on 32 vCPUs (AMD EPYC, Intel Xeon).", "the T-matrix, and the Boltzmann equation in phono3py, 3 runs: 234 to 311 s each on 16 vCPUs (AMD EPYC).", "the scattering's phase shifts, for any resonances, 3 runs: 114 to 128 s each on 16 vCPUs (AMD EPYC, Intel Xeon).", "HSE06 relaxation in VASP, 2 runs (72 atoms): 1,211 to 1,880 s each on 32 vCPUs (AMD EPYC).", "HSE06 single point, with the orbitals' phases, in VASP (72 atoms): 579 s on 32 vCPUs (Intel Xeon).", "HSE06 force constants in VASP, 19 runs (72 atoms): 1,599 to 4,486 s each on 32 vCPUs (AMD EPYC, Intel Xeon).", "PBEsol relaxation in VASP (72 atoms): 830 s on 16 vCPUs (AMD EPYC).", "PBEsol force constants in VASP, 4 runs (72 atoms): 354 to 2,819 s each on 16 vCPUs (AMD EPYC, Intel Xeon)."]}